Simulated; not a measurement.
{"property": "core-level binding energies and their shifts (XPS)", "surface": "bare CoSi₂(111), ending in a Si–Co–Si trilayer", "species": "SiH3Cl (chlorosilane), after a reaction on the surface. It is split into SiH3 (bonded to the surface's Co and Si) and Cl (bonded to the surface's Co and Si). Within the adsorbate 1 Si–Cl bond opened.", "structure_from": "r²SCAN+rVV10 in our DFT code relaxed it, after a search with a learned potential. That search was for the whole adsorbate and met this product on the way, so other products may lie lower, and the barrier to it wasn't calculated. In that functional it lies at -1.51 eV from the clean slab and the free adsorbate.", "series": ["Core levels of the products of the adsorption of the chlorosilanes on bare CoSi₂(111), ending in a Si–Co–Si trilayer, changing the number of Cl", "Core levels of the products of the adsorption of SiH3Cl on bare silicides and aluminides, changing the compound"], "slab": "The slab was cut from the bulk crystal, with 3 Si–Co–Si trilayers. The lowest is held at the bulk's places. Here its cell has 55 Si, 27 Co, 3 H and Cl in all, on 1.10 nm², which makes 0.91 of the added species per nm².", "definition": "A binding energy is the energy that takes one electron out of that atom's core shell, with the other electrons relaxed and the nuclei held, as in the main line of an X-ray photoelectron spectrum (XPS). It counts from the Fermi level. For a shift from a gas, the clean face's work function is added. A shift is this line less the other, so that a positive one is a higher binding energy. Its initial-state part is the change in the depth of the shell's Kohn–Sham level without a hole, and its final-state part is the rest, which is negative where the hole is better screened. Satellites, multiplets and vibrations are left out.", "method": "Plane-wave PAW DFT in VASP 6.6.1, in r²SCAN, RPBE and PBEsol, all on that one structure, with a cutoff of 450 eV, real-space projectors, Gaussian smearing of 0.15 eV, a shifted 3×3 mesh, and the Coulomb kernel cut off across the vacuum. The PAW files are Si_GW, Co, H and Cl_GW. Each energy is the difference of two self-consistent total energies, with and without the hole (ΔSCF). The hole is spherical and has no spin, and the rest of the core is frozen. The runs have no spin. The electron goes to the Fermi level. Our own classical correction, for a charge and its mirror image with the calculated dipole, takes out the repulsion of the hole's periodic images. Charges are Bader's, from critic2, and count the hole's own. They're only a rough guide to a shift, since a hole makes its atom's basin swell, and the border between two atoms of one element moves easily. So a species' gain of Bader electrons overstates what the hole draws from the slab, most of all where its atom is bonded to the surface. A bond here is a distance within about 0.4 Å of the sum of two covalent radii. For H that is 0.3 Å, so a line's fragment may be named without an H that bridges to the surface.", "scale": "The calculation gives only differences, so each functional is made to match one measured line of each element, which no shift depends on: Si 2p3/2 at 107.1 eV in SiH4 gas (our estimate from the 107.3 eV that Ozaki et al., 2016 give for Si 2p, which we take for the doublet's centre); Cl 2p3/2 at 207.39 eV in HCl gas (as given by Beach, 1985); Co 2p3/2 at 778.06 eV from the Fermi level in CoTe₂ (as given by Shelke et al., 2025).", "known_errors": "Our lab check was on faces of metals, clean and with atoms or small molecules. r²SCAN missed 19 measured shifts of the substrate's own top atoms by 0.07 eV on average, or 20% of their mean size (RPBE by 0.06 eV and PBEsol by 0.06 eV), and by 0.1 at most, and had the right sign in 15 of the 15 of 0.2 eV or more. It missed 34 binding energies by 0.20 eV on average, or 0.05% (RPBE by 0.26 eV and PBEsol by 0.27 eV), and by 0.7 at most. In a change of those from one species or surface to another it missed by 0.29 eV, or 23% of the changes' mean size. That met our own marks. It had no case like this one, with such a species on this sort of substrate, so these values' errors may be larger. The scale of Co is set in a metallic crystal, and carries over to other materials less well. On such scales r²SCAN's binding energies of gases were off from measurements by -0.1 to +0.1 eV for Sn, -1.2 to -0.3 eV for Ti, -1.1 to -0.3 eV for Cr, +0.3 to +0.4 eV for Fe and +0.2 to +0.9 eV for Co (at most 0.3%), and no other element was tested. A distance between such a line and another element's has that error too, and shifts between like compounds should be surer. On the molecules by which we chose the PAW files, r²SCAN's shifts differed on average from those of all-electron PySCF, whose whole core relaxes, by 0.18 eV for Si (7%; 6 molecules; 0.11 eV in the final-state part alone), 0.09 eV for Cl (3%; 7 molecules; 0.03 eV in the final-state part alone) and 0.04 eV for Co (5%; 2 molecules; 0.17 eV in the final-state part alone). In tests on Al, Cu or Ru, a line moved by 0.02 eV on average and 0.07 at most with the holes twice as far apart, at the same coverage (6 holes, in PBEsol); by 0.01 eV on average and 0.02 at most with a finer k-mesh (6 holes, in PBEsol); by 0.04 eV on average and 0.14 at most with a cutoff of 600 eV and exact projectors (6 holes, in r²SCAN). At the top of a tall species the holes' distance moved one by 0.11 eV. No thicker slab of a metal was tested. No shift of a surface species from a free molecule was checked against measurements, and such a one also has the error of the face's vacuum level. The lines are for this coverage, and include the field of the species in the other cells. In three PBEsol tests outside metals, a quarter of the coverage moved a line by 0.14 to 0.37 eV, or 14 to 27% of the species' change to the vacuum level. A line also depends on its structure: bonds 0.02 Å shorter moved one molecule's Hf 4f by 0.22 eV.", "substrate": {"about": "Its own lines are of a hole in a supercell of 81 atoms of the bulk crystal, at the slab's calculated lattice. The scales' crystals have lattices of their own, so even a pure metal's line can differ a little from the one that sets its scale.", "binding_energy_eV": {"Co 2p3/2": {"r²SCAN": 778.54, "RPBE": 778.61, "PBEsol": 778.59}, "Si 2p3/2": {"r²SCAN": 99.39, "RPBE": 99.5, "PBEsol": 99.58}}, "clean_face's_work_function_eV": {"r²SCAN": 5.29, "RPBE": 5.06, "PBEsol": 5.2}, "work_function_with_the_species_in_r²SCAN_eV": 4.92}, "lines": [{"line": "Si 2p3/2", "atom": "Si1", "which_is": "Si in SiH3, bonded to 3 H, and to Co and Si of the surface", "atoms_like_it_with_itself": 1, "bond_lengths_ang": {"H": [1.49, 1.49, 1.69], "surface Co": [2.22], "surface Si": [2.45]}, "height_over_the_clean_face's_outermost_heavy_atom_ang": 1.7, "binding_energy_eV": {"r²SCAN": 99.93, "RPBE": 99.97, "PBEsol": 99.98}, "shifts": [{"from": "the substrate's own line", "eV": {"r²SCAN": 0.54, "RPBE": 0.47, "PBEsol": 0.41}, "initial-state_part_in_r²SCAN_eV": 0.06, "final-state_part_in_r²SCAN_eV": 0.48}, {"from": "free SiH3Cl's Si bonded to 3 H and Cl", "eV": {"r²SCAN": -2.83, "RPBE": -2.94, "PBEsol": -2.81}, "initial-state_part_in_r²SCAN_eV": 0.5, "final-state_part_in_r²SCAN_eV": -3.33}], "in_r²SCAN": {"bader_charge_without_and_with_the_hole_e": [1.83, 0.8], "species'_gain_of_bader_electrons_with_the_hole": 1.07, "correction_for_the_hole's_images_already_included_eV": -0.01}}, {"line": "Cl 2p3/2", "atom": "Cl2", "which_is": "Cl, bonded to Si and Co of the surface", "atoms_like_it_with_itself": 1, "bond_lengths_ang": {"surface Si": [2.19], "surface Co": [2.38]}, "height_over_the_clean_face's_outermost_heavy_atom_ang": 1.7, "binding_energy_eV": {"r²SCAN": 198.8, "RPBE": 198.83, "PBEsol": 198.88}, "shifts": [{"from": "free SiH3Cl's Cl bonded to Si", "eV": {"r²SCAN": -2.17, "RPBE": -2.33, "PBEsol": -2.19}, "initial-state_part_in_r²SCAN_eV": 1.22, "final-state_part_in_r²SCAN_eV": -3.39}], "in_r²SCAN": {"bader_charge_without_and_with_the_hole_e": [-0.67, -0.09], "species'_gain_of_bader_electrons_with_the_hole": 0.47, "correction_for_the_hole's_images_already_included_eV": -0.01}}, {"line": "Si 2p3/2", "atom": "Si3", "which_is": "surface Si bonded to H, 3 Co and 3 Si, and to Si of the species", "atoms_like_it_with_itself": 1, "bond_lengths_ang": {"H": [1.67], "Co": [2.24, 2.25, 2.28], "Si": [2.55, 2.6, 2.6], "species Si": [2.45]}, "height_over_the_clean_face's_outermost_heavy_atom_ang": -0.1, "binding_energy_eV": {"r²SCAN": 99.45, "RPBE": 99.53, "PBEsol": 99.61}, "shifts": [{"from": "the substrate's own line", "eV": {"r²SCAN": 0.06, "RPBE": 0.04, "PBEsol": 0.03}, "initial-state_part_in_r²SCAN_eV": 0.03, "final-state_part_in_r²SCAN_eV": 0.03}], "in_r²SCAN": {"bader_charge_without_and_with_the_hole_e": [0.86, -0.19], "correction_for_the_hole's_images_already_included_eV": 0.0}}, {"line": "Co 2p3/2", "atom": "Co4", "which_is": "surface Co bonded to 7 Si, and to Cl of the species", "atoms_like_it_with_itself": 1, "bond_lengths_ang": {"Si": "2.28 to 2.38", "species Cl": [2.38]}, "height_over_the_clean_face's_outermost_heavy_atom_ang": -0.5, "binding_energy_eV": {"r²SCAN": 778.23, "RPBE": 778.29, "PBEsol": 778.3}, "shifts": [{"from": "the substrate's own line", "eV": {"r²SCAN": -0.31, "RPBE": -0.32, "PBEsol": -0.29}, "initial-state_part_in_r²SCAN_eV": -0.13, "final-state_part_in_r²SCAN_eV": -0.18}], "in_r²SCAN": {"bader_charge_without_and_with_the_hole_e": [-0.78, -0.54], "correction_for_the_hole's_images_already_included_eV": 0.0}}, {"line": "Co 2p3/2", "atom": "Co5", "which_is": "surface Co bonded to 7 Si, and to Si of the species", "atoms_like_it_with_itself": 1, "bond_lengths_ang": {"Si": "2.21 to 2.40", "species Si": [2.22]}, "height_over_the_clean_face's_outermost_heavy_atom_ang": -0.5, "binding_energy_eV": {"r²SCAN": 778.86, "RPBE": 778.89, "PBEsol": 778.86}, "shifts": [{"from": "the substrate's own line", "eV": {"r²SCAN": 0.32, "RPBE": 0.28, "PBEsol": 0.27}, "initial-state_part_in_r²SCAN_eV": 0.34, "final-state_part_in_r²SCAN_eV": -0.02}], "in_r²SCAN": {"bader_charge_without_and_with_the_hole_e": [-1.21, -0.89], "correction_for_the_hole's_images_already_included_eV": 0.0}}, {"line": "Si 2p3/2", "atom": "Si6", "which_is": "surface Si bonded to 3 Co and 3 Si, and to Cl of the species", "atoms_like_it_with_itself": 1, "bond_lengths_ang": {"Co": [2.2, 2.21, 2.31], "Si": [2.58, 2.59, 2.6], "species Cl": [2.19]}, "height_over_the_clean_face's_outermost_heavy_atom_ang": 0.0, "binding_energy_eV": {"r²SCAN": 99.63, "RPBE": 99.7, "PBEsol": 99.79}, "shifts": [{"from": "the substrate's own line", "eV": {"r²SCAN": 0.24, "RPBE": 0.2, "PBEsol": 0.21}, "initial-state_part_in_r²SCAN_eV": 0.31, "final-state_part_in_r²SCAN_eV": -0.07}], "in_r²SCAN": {"bader_charge_without_and_with_the_hole_e": [0.97, -0.01], "correction_for_the_hole's_images_already_included_eV": 0.0}}], "agreement_of_the_functionals": {"shifts_whose_sign_they_agree_on": 6, "shifts_whose_sign_they_disagree_on": 0, "other_shifts_within_0.1_eV_of_zero_in_one_or_more": 1, "their_mean_span": "0.08 eV, or 9% of the shifts' mean size"}, "clean_face's_top_atoms'_binding_energies_in_r²SCAN_eV": ["Si bonded to 3 Co and 3 Si, 0.0 Å deep: 98.54", "Co bonded to 7 Si, 0.7 Å deep: 778.24", "Si bonded to 4 Co and 3 Si, 1.4 Å deep: 99.23", "Si bonded to 4 Co, 2.9 Å deep: 99.33"], "structure": {"about": "In Å, with z along the outward normal. The atoms with lines are numbered, and the rest of the species and the slab's nearest atoms follow.", "cell_ang": [[11.259, 0.0, 0.0], [-5.629, 9.75, 0.0], [0.0, 0.0, 21.0]], "atoms": ["Si1 0.00 0.00 0.00", "Cl2 -3.46 -0.21 0.05", "Si3 1.51 -0.84 -1.73", "Co4 -4.22 0.31 -2.15", "Co5 -0.44 0.26 -2.16", "Si6 -2.29 -0.86 -1.68", "H 1.50 -0.78 -0.06", "H 0.50 1.07 0.91", "H -0.60 -1.07 0.84", "Co -2.31 -2.96 -2.35", "Co 3.31 0.29 -2.42", "Co 1.46 -2.98 -2.40", "Si -6.16 -0.82 -1.73", "Si -0.44 2.49 -1.66", "Si -4.22 2.56 -1.66", "Si -6.04 1.38 -3.10", "Si -2.31 1.34 -3.07", "Si 1.41 1.37 -3.10", "Si -0.41 -1.90 -3.12", "Si -4.19 0.29 -4.53", "Si -4.19 -1.87 -3.09", "Si -0.44 0.28 -4.57", "Si 3.34 -1.92 -3.14"]}, "run_times": ["the ground state of a slab in VASP, in PBEsol and then RPBE and then r²SCAN (86 atoms): 1,529 s on 16 vCPUs (AMD EPYC).", "a core hole of a slab in VASP, in PBEsol and then RPBE and then r²SCAN, 6 runs (86 atoms): 1,181 to 2,154 s each on 16 vCPUs (AMD EPYC, Intel Xeon)."]}